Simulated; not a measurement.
{"series": "SiI* + H* → HI* + Si* on NiSi₂(111)", "what_changes": "the layer that covers the face", "about": "These values are gathered from the members' own records, and the series may have further members that aren't given here. A pair of members is compared in the methods that have both. The methods disagree on it if two put it in opposite orders, each by more than any stated margin, and it's otherwise too close to tell if one is within that margin. Signs are counted likewise. A percentage is null where the mean size is within the margin. Agreement between methods doesn't show that they're right.", "quantities": [{"quantity": "the top above the reactants, in eV", "methods_and_checks": ["Plane-wave PAW DFT. rev-vdW-DF2 made the structures and vibrations, from starts that learned potentials proposed, and r²SCAN+rVV10, optB88-vdW and RPBE are single points on those structures. optB88-vdW is close kin to rev-vdW-DF2, so their agreement shows little. RPBE has no dispersion, so it binds large fragments too weakly, to the slab and to each other. A star marks what is adsorbed. Energies are electronic, with no zero-point energy unless they say so. PET-MAD ran with D3 dispersion. A covered cell keeps its whole layer, and no barrier to getting through that is counted. Against 15 barriers of small molecules on Ru, Rh, Ir and NiAl, derived from measurements (three are those of functionals that match molecular beams, one of them RPBE), the mean absolute error was 0.41 eV (46% of the mean size) in rev-vdW-DF2, 0.50 (55%) in r²SCAN+rVV10, 0.35 (39%) in optB88-vdW and 0.16 (18%) in RPBE. On average rev-vdW-DF2 put the 7 from the gas 0.56 eV (77%) too low, the 5 splittings on the surface 0.29 eV (31%) too low and the 3 recombinations 0.28 eV (22%) too high. In rev-vdW-DF2, 29 differences between them of over 0.2 eV (0.87 on average) were 58% off, and 86% had the right sign. So rev-vdW-DF2 missed our pass mark (0.2 eV and 25%, with differences under 50% off and 85% right in sign). RPBE met it. Trends between faces are barely tested. No measured case had a halogen, a precursor or a large ligand, or was on Mo or a silicide. That check is of clean faces. Among spectators only two values were checked, water's binding among O on Ru and CO's barrier to burning among O on Rh (with 0.44 of a layer, against the measured 0.5), and the mean absolute error was 0.18 eV (20% of the mean size) in rev-vdW-DF2, 0.33 (37%) in r²SCAN+rVV10, 0.18 (21%) in optB88-vdW and 0.27 (30%) in RPBE. These are too few for a pass."], "members": [{"member": "none", "rev-vdW-DF2": 0.98, "r²SCAN+rVV10": 1.22, "optB88-vdW": 0.95, "RPBE": 0.9}, {"member": "Si*, 18 in the cell, or 15.6 a nm²", "note": "On the lowest proposed path DFT found no saddle, and its products relaxed straight back to the reactants. The path may rise further, so the barrier is a lower bound for it. Its own record lists doubts.", "r²SCAN+rVV10": 1.77, "optB88-vdW": 1.96, "RPBE": 1.56}]}]}